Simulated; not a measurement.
{"film": "amorphous Ga₂O₃", "defect": "one added H", "method": "Plane-wave PAW DFT in VASP 6.6.1, with the potentials In_d, Ga_d_GW, Zn, O and H, at 450 eV, in a periodic amorphous cell of about 72 metal atoms, made self-consistent at the one k-point (¼, ¼, ¼). Each run begins with a rough one in PBEsol, which in a charged cell gives a BRMIX warning, as it starts from neutral atoms. Every run is a single point at a structure that r²SCAN relaxed in our DFT code, in a cell that a learned potential had quenched. A defect's structure is a minimum from a search about one site. It needn't be the lowest there, nor its charge the stable one. The cell has one defect for about 100 O, and a uniform background cancels any charge. Its O are matched to the perfect film's by the least movement, which also names any vacant site, and a distance from the defect is from the nearest of that site and its H. r²SCAN and LAK are meta-GGAs, and HSE06 is a screened hybrid. A shift is a core electron's binding energy, as XPS sees it, less its element's mean in the perfect cell. An initial-state shift has no hole, and is that of the depth of r²SCAN's 1s level, for the metals too. A shift with the hole comes from the cost in total energy of taking an electron from one atom's O 1s, In 3d, Ga 2p or Zn 2p shell and out of the cell, while the valence electrons relax, without spin, and the atoms and the other core electrons are held. That cost less the 1s level's depth is set against its mean over eight O, or two atoms of that metal, drawn at random from the perfect cell, and the difference is added to the initial-state shift. A defect's cell is aligned with the perfect one on the levels of the half of the atoms that lie furthest from the defect. The atoms described are any hydroxyl's O, the nearest metal to any H on metal and, where electrons are trapped, the nearby metal or pair of metals whose spheres gain most s electrons in r²SCAN. Beside an H, those must also match the metals that hold the electrons in our DFT code. If that leaves no O or no metal, the most changed one is added, which is that within 4 Å whose 1s level the defect moves most, up or down. In, Ga and Zn count as bonded to O within 2.65, 2.35 and 2.5 Å, and to H within 2.45, 2.2 and 2.25, and H to O within 1.3.", "film's_making": "The film is modelled by 8 cubic, periodic and stoichiometric cells of 180 atoms, with no surface and no hydrogen of their own. A learned potential cooled each from a melt, at 10 K/ps from 1,900 to 700 K, at no pressure. r²SCAN relaxed the cells to zero pressure, though a cube keeps a shear stress of about 1 GPa, and aged them: it put a vacancy (neutral, and +2) or a proton at each O, or a hydride beside each metal atom, relaxed, undid that and relaxed again, and kept any form that was over 0.04 eV lower with no O–O or metal–metal bond. A wider search can still find lower ones. A sputtered or ALD film isn't made so, and its structure may differ.", "known_errors": "An initial-state shift can have the wrong sign beside a defect: in our first 450 or so defects, r²SCAN's hole added 0.4 to 1.0 eV at a hydroxyl, and took 0.3 to 1.0 eV from a metal with trapped electrons, 0.2 ± 0.1 from a hydride's metal and 0.1 ± 0.2 from an O beside a vacancy. Beside a charged defect that was alone, with no free carriers, the shifts would be roughly 0.2 eV higher for each positive charge and lower for each negative one, which can be 100% of them, and that isn't added. The few drawn atoms leave the zero of the shifts with a hole unsure by about 0.04 eV, or 8% of a shift of 0.5 eV. In five defects' cells, a cutoff of 600 eV or four k-points moved r²SCAN's shifts by at most 0.01 eV, or 2% of their mean size. Between gases, such shifts were within about 5% of those of PySCF with all electrons, though each metal had only two or three gases. No larger cell was tried, and no second code has repeated a film.", "lab_check": "Against hydroxyls' measured O 1s shifts in eight crystalline hydroxides and oxyhydroxides, r²SCAN's were 14% (0.16 eV) off on average, mostly too small, which passes our bar of 25%. LAK's and HSE06's were 12% off. In amorphous InGaZnO₄, ZnGa₂O₄ and ZnAl₂O₄, seven separations of O 1s from a metal's line, less the same in that metal's own oxide, were 92% (0.23 eV) off in r²SCAN, which misses that bar, though the sources themselves scatter by 0.1 to 0.3 eV. The shifts of metal–metal bonds in GaSe and InSe had the right sign and were 33% too small, but are too few for a test. No shift at a vacancy or a hydride was checked.", "series": "XPS shifts: added H atoms in amorphous Ga₂O₃", "cell": {"name": "cell 2, site 114", "atoms_with_no_defect": "Ga72 O108", "side_Å": 12.88, "film's_density_g/cm³": 5.26}, "charge": "−1", "hydrogen_is": "H on metal", "atoms_within_4_Å_of_the_defect_or_described_below,_by_their_numbers_in_this_cell,_xyz_in_Å": "H 180: 0.00 0.00 0.00; Ga 15: 0.89 0.62 1.21; Ga 63: -1.71 0.87 0.40; O 98: -0.60 -1.25 -1.97; O 76: -0.49 1.90 1.40; O 112: 1.81 -1.73 0.04; O 165: -1.89 1.11 -1.42; O 114: 0.58 -1.04 2.37; O 137: -2.21 -0.89 1.17; Ga 56: 0.68 -2.30 -1.29; O 171: 2.32 1.53 0.25; Ga 37: -0.60 0.36 -2.76; O 157: 0.65 1.71 -2.40; Ga 69: -1.19 -1.47 2.58; O 121: 1.50 1.29 2.92; Ga 34: 1.73 -2.58 1.76; Ga 46: -2.11 -2.41 -1.88; O 100: -3.39 -1.34 -1.05; O 111: -0.66 -3.57 -1.12; O 129: -3.26 1.52 1.29; Ga 42: 3.72 0.82 -0.73; O 142: 0.15 -3.64 1.54", "about_this_form": ["This form came from a search for H on metal, which usually isn't the lowest at this charge: in r²SCAN a hydroxyl beside a metal–metal bond is often lower."], "atoms": [{"line": "O 1s of atom 112", "is": "the most changed O within 4 Å", "neighbours_(and_how_many_O_each_metal_has)": "Ga at 1.83 Å (4 O), Ga at 1.92 Å (6 O), Ga at 1.97 Å (5 O)", "from_the_defect_Å": 2.5, "in_the_perfect_film": "Ga at 1.85 Å (4 O), Ga at 2.00 Å (5 O), Ga at 2.01 Å (6 O)", "moved_from_there_Å": 0.49, "initial-state_shift_in_r²SCAN_eV": -0.08, "of_which_the_change_from_the_perfect_film_eV": -0.38, "shift_with_the_hole_eV": {"r²SCAN": -0.1, "LAK": -0.13, "HSE06": -0.1}}, {"line": "Ga 2p of atom 15", "is": "the nearest metal to an H on metal", "neighbours": "O at 1.89, 1.94, 1.95 and 2.05 Å; H at 1.62 Å; nearest metal Ga at 2.73 Å", "from_the_defect_Å": 1.62, "in_the_perfect_film": "O at 1.78, 1.95, 1.97, 2.00 and 2.06 Å; nearest metal Ga at 2.86 Å", "moved_from_there_Å": 0.34, "initial-state_shift_in_r²SCAN_eV": 0.01, "of_which_the_change_from_the_perfect_film_eV": 0.1, "shift_with_the_hole_eV": {"r²SCAN": -0.19, "LAK": -0.16, "HSE06": -0.19}}], "other_atoms_within_4_Å": {"columns": "the atom (and its neighbours), its distance from the defect in Å, its initial-state shift in r²SCAN, and the change in that from the perfect film, in eV", "rows": ["Ga 63 (4 O and 1 H, was 4 O) 1.96 0.06 0.33", "O 98 (Ga3) 2.41 -0.03 -0.29", "O 76 (Ga3, was Ga2) 2.41 -0.75 0.33", "O 165 (Ga3) 2.61 -0.25 0.21", "O 114 (Ga4) 2.65 0.19 0.13", "O 137 (Ga3) 2.65 0.26 -0.15", "Ga 56 (4 O) 2.72 -0.06 -0.24", "O 171 (Ga3) 2.79 0.66 0.14", "Ga 37 (5 O) 2.84 -0.19 0.01", "O 157 (Ga3) 3.02 0.31 0.05", "Ga 69 (4 O) 3.20 0.07 0.04", "O 121 (Ga3) 3.53 -0.35 -0.20", "Ga 34 (6 O) 3.57 -0.08 -0.11", "Ga 46 (5 O) 3.72 -0.40 -0.25", "O 100 (Ga3) 3.79 -0.60 -0.20", "O 111 (Ga3) 3.79 0.22 -0.03", "O 129 (Ga3) 3.83 0.16 -0.15", "Ga 42 (4 O) 3.88 0.59 0.08", "O 142 (Ga3) 3.96 0.03 0.04"]}, "initial-state_shifts_in_r²SCAN_of_the_cell's_108_O": {"mean_change_from_the_perfect_film_of_the_13_within_4_Å_eV": -0.04, "greatest_eV": {"here": 0.79, "at_the_same_sites_in_the_perfect_film": 0.86}, "number_over_+0.8_eV": {"here": 0, "at_the_same_sites_in_the_perfect_film": 2}}, "rough_addition_to_the_shifts_beside_the_defect_if_it_were_alone,_with_no_background_or_free_carriers,_as_a_point_charge_in_the_film's_calculated_static_permittivity_eV": -0.23, "mean_seconds_for_one_hole_on_16_vCPUs,_with_the_last_two_starting_from_r²SCAN's_orbitals": {"the start in PBEsol": 238, "r²SCAN": 311, "LAK": 330, "HSE06": 2253}, "run_times": ["r²SCAN ground state, with core levels and field gradients, in VASP, 2 runs (180 to 181 atoms): 546 to 594 s each on 16 vCPUs (AMD EPYC).", "single points with a core hole in r²SCAN, then LAK, then HSE06, in VASP, 2 runs (181 atoms): 2,743 to 3,523 s each on 16 vCPUs (Intel Xeon).", "LAK ground state, with core levels and field gradients, in VASP (181 atoms): 918 s on 16 vCPUs (AMD EPYC).", "HSE06 ground state, with core levels and field gradients, in VASP (181 atoms): 3,620 s on 16 vCPUs (AMD EPYC)."]}